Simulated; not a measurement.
{"formula": "LaAg2", "space_group": "Imma", "property": "surface energy and work function", "of": {"face": "(0 1 1)", "termination": "Ag, with LaAg at 0.91 Å beneath it as cut"}, "method": {"name": "r²SCAN on a slab", "program": "dft", "known_error": "In our r²SCAN tests, work functions were 0.2 eV too low on average and up to 0.7 (37 faces of 16 crystals), and five elements' mean surface energies within 21% of measurement; compounds' are untested."}, "notes": ["The surface stress is rough: in our test on one face of a metal, it went from 0.8 to 1.9 N/m with the mesh and the thickness.", "The cut breaks 22.5 La–Ag (3.29 to 3.41 Å), 11.3 Ag–Ag (2.80 to 3.08 Å) and 3.8 La–La (3.74 Å) bonds per nm², for the two new faces together.", "The slab is bare and stoichiometric. A learned potential (PET-OMat) chose its cut and starting positions, from which r²SCAN relaxed it. A reconstruction may have been missed, and no other thickness was tried."], "caution": "The crystal's structure or ground state is in some doubt; see the notes after the results.", "structure": {"cell": {"a": 4.805, "b": 7.388, "c": 8.253}, "sites": [["La", "4e", 0, 0.25, 0.0338], ["Ag", "8h", 0, 0.0414, 0.6653]], "relaxed_in": "r²SCAN", "starting_structure": "a calculated one from the Materials Project", "slab": {"atoms": 18, "thickness_A": 16.5, "surface_cell": {"a": 4.81, "b": 6.04, "gamma": 66.5}}}, "values": {"surface_energy_J_per_m2": 0.86, "work_function_eV": 3.41, "tensile_surface_stress_averaged_over_directions_N_per_m": 0.5, "outer_atoms_move_out_from_slab_middle_A": {"Ag": -0.23}}, "ground_state": {"method": "r²SCAN", "program": "dft", "energy_above_hull_meV_per_atom": 0, "magnetic_order": "none"}, "notes_on_the_results": {"notes": ["Another cut of this face gives 0.84 J/m².", "The remaining notes are on the crystal's structure and ground state.", "Learned potentials relaxed some other structures of this formula and put them higher, and DFT didn't calculate them, so one may still be lower."]}, "run_times": {"this_property": ["The learned potential PET-OMat, first guess at the structure, which DFT may not use (6 atoms): 10 s on 4 vCPUs (AMD EPYC).", "The learned potential PET-OMat, screening and relaxations of candidate slabs, 3 runs (at most 112 atoms): from 29 s (1 face) to 97 s (12 faces) on 16 vCPUs, summing to 2.6 min.", "r²SCAN relaxation in a fixed cell, 5 runs (cell with vacuum): from 25 s (18 atoms, 64 k-points, 4 steps) to 46 s (24 atoms, 40 k-points, 5 steps) on 16 vCPUs (AMD EPYC), summing to 2.9 min.", "r²SCAN single point, 7 runs: from 14 s (6 atoms, 12×12×12 k-mesh) to 56 s (24 atoms, 96 k-points, cell with vacuum) on 16 vCPUs (AMD EPYC), summing to 3.8 min.", "r²SCAN single point (6 atoms, 1,296 k-points): 52 s on 4 vCPUs (AMD EPYC).", "Together these used 2.5 vCPU-hours.", "These runs were for 5 cuts of its faces together."]}}